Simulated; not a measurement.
{"formula": "SrSe3", "space_group": "Pc", "property": "relaxed structure and formation energy", "method": {"name": "r²SCAN+rVV10", "program": "dft"}, "notes": ["A learned potential took the relaxation's first steps, and DFT finished it. No distortion of lower symmetry was looked for, except any that an order of spins or orbitals brings, so the crystal may be unstable against one.", "The hull is built from a list of measured and predicted phases of these elements, in the same method. Most of those were relaxed by a learned potential and then loosely by DFT, which in a few left the potential's cell as it was.", "A label such as Se1 counts that element's sites, in the structure's order.", "The formation energy is relative to fcc Sr (ferromagnetic in r²SCAN+rVV10, unlike the real metal; the moments lower that metal by about 8 meV per Sr atom) and trigonal Se."], "caution": "Some of these results are doubtful; see the notes after them.", "values": {"formation_energy_eV_per_atom": -1.149, "energy_above_hull_meV_per_atom": 45, "cohesive_energy_eV_per_atom": 3.66, "band_gap_eV": 0.71, "gap_is_direct": false, "least_direct_gap_eV": 0.77, "density_g_per_cm3": 4.77, "volume_Å3_per_atom": 28.25, "magnetic_order": "none", "dimensions_of_bonding": 3, "is_polar": true, "nearest_neighbours_Å": {"Se–Se": 2.38, "Sr–Se": 3.11}, "neighbours": {"Sr": "8 Se at 3.11 to 3.43 Å [4 more Se at 4.05 to 4.14 Å]", "Se1": "2 Se at 2.38 and 2.40 Å (101° apart) and 2 Sr at 3.32 and 3.43 Å", "Se2": "1 Se at 2.38 Å and 3 Sr (1 at 3.11, 1 at 3.13 and 1 at 3.17 Å)", "Se3": "1 Se at 2.40 Å and 3 Sr (1 at 3.15, 1 at 3.17 and 1 at 3.25 Å)"}, "lowest_mixture_of_other_formulas": [{"formula": "SrSe", "space_group": "Fm-3m", "share_of_atoms": 0.5, "formation_energy_eV_per_atom": -2.388, "structure_is_from": "the Materials Project"}, {"formula": "Se", "share_of_atoms": 0.5}], "energy_above_that_mixture_meV_per_atom": 45}, "structure": {"cell": {"a": 5.279, "b": 7.351, "c": 7.458, "beta": 128.67}, "sites": [["Sr", "2a", 0, 0.2412, 0], ["Se", "2a", 0.0123, 0.2088, 0.4639], ["Se", "2a", 0.3176, 0.4052, 0.7881], ["Se", "2a", 0.607, 0.1036, 0.4906]], "relaxed_in": "r²SCAN+rVV10", "before_relaxation": {"source": "a calculated one from the Alexandria database", "space_group": "Pc", "cell": {"a": 5.326, "b": 7.51, "c": 7.594, "beta": 129.05}, "sites": [["Sr", "2a", 0, 0.2423, 0], ["Se", "2a", 0.0111, 0.2063, 0.4656], ["Se", "2a", 0.3129, 0.4046, 0.7858], ["Se", "2a", 0.6074, 0.1, 0.4935]]}}, "notes_on_the_results": {"notes": ["Through its 8 Se, Sr shares edges with 2 Sr, and corners with 10 Sr.", "Another structure of this formula, one built by analogy with a form of BaSe₃, in space group P-42_1m, lies 13 meV per atom below the crystal. That structure has a formation energy of −1.162 eV per atom and 25.6 Å³ per atom, and is listed with 8 atoms in its primitive cell. On its own mesh of k-points, that structure's gap is 1.4 eV in r²SCAN+rVV10.", "The relaxed crystal is itself among the listed phases, one from Alexandria.", "No moments survive from a start with parallel spins.", "The band gap is indirect, from the zone-boundary point k = (0.5, 0, 0) to the zone-boundary point k = (0.5, 0.5, 0). The least direct gap lies at the zone-boundary point k = (0.5, 0, 0). Here k is in the reciprocal axes of the conventional cell.", "At its size, the gap in r²SCAN+rVV10 is typically 20 to 40% too narrow, by our tests, and can be under half the real one."], "on_the_method": {"known_error": "On compounds with a large volume per atom in our tests, it missed measured formation enthalpies by 0.06 eV per atom and volumes by 1.7% on average. Its competing phases and elements may have used any of our builds. Put on one zero, their energies agreed within 0.13 meV per atom in nine of ten, but about one magnetic run in fifty ended in another state."}}, "run_times": {"relaxation_and_ground_state": ["The learned potential PET-MAD, first guess at the structure, which DFT may not use (8 atoms): 13 s on 4 vCPUs (AMD EPYC).", "r²SCAN+rVV10 single point, 2 runs (8 atoms): 17 s (40 k-points, spin-polarised) and 19 s (168 k-points) on 4 vCPUs (AMD EPYC).", "r²SCAN+rVV10 relaxation (8 atoms, 40 k-points, 9 steps): 27 s on 4 vCPUs (AMD EPYC).", "r²SCAN+rVV10 single point with band energies (8 atoms, 45 k-points, bands at 97 k-points): 9 s on 16 vCPUs (AMD EPYC).", "r²SCAN+rVV10 single point with band energies (8 atoms, 45 k-points, bands at 40 k-points): 18 s on 4 vCPUs (AMD EPYC).", "Together these used 8.7 vCPU-minutes."]}}